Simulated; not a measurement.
{"formula": "CeCdAsN", "space_group": "P4/nmm", "property": "electric field gradients and quadrupole couplings", "method": {"name": "r²SCAN", "program": "dft", "known_error": "In our tests on 74 crystals, 83 quadrupole couplings of various elements lay typically 10% from the measured ones, and within 25% four times in five, though small ones can be far off."}, "notes": ["The gradients are for atoms at rest. Vzz is the tensor's principal value of largest size. A coupling is the size of eQVzz/h, for the isotope's tabulated quadrupole moment Q (Stone, IAEA, INDC(NDS)-0833, 2021).", "Spin–orbit coupling is left out, which can move the gradients at and beside Ce. In our tests it moved some heavy elements' by next to nothing, and Bi's in Bi₂Se₃ by over half."], "caution": "The crystal's structure or ground state is in some doubt; see the notes after the results.", "values": {"sites": {"Ce": {"Vzz_1e21_V_per_m2": null}, "Cd": {"Vzz_1e21_V_per_m2": -1.86, "asymmetry": 0.0}, "As": {"Vzz_1e21_V_per_m2": 8.22, "asymmetry": 0.0, "Vzz_axis": "along c", "isotope": "75As", "quadrupole_coupling_size_MHz": 61.8, "highest_NQR_line_MHz": 30.9}, "N": {"Vzz_1e21_V_per_m2": 0.58, "asymmetry": 0.0, "isotope": "14N", "quadrupole_coupling_size_MHz": 0.286, "highest_NQR_line_MHz": 0.214}}}, "structure": {"origin_choice": 2, "cell": {"a": 4.122, "c": 9.219}, "sites": [["Ce", "2c", 0.25, 0.25, 0.3853], ["Cd", "2a", 0.75, 0.25, 0], ["As", "2c", 0.25, 0.25, 0.8017], ["N", "2b", 0.75, 0.25, 0.5]], "relaxed_in": "r²SCAN", "starting_structure": "a calculated one, made by putting other elements into a structure from the Materials Project or the Crystallography Open Database and relaxing it with the learned potential PET-OMat"}, "ground_state": {"method": "r²SCAN", "program": "dft", "energy_above_hull_meV_per_atom": 0, "magnetic_order": "none"}, "notes_on_the_results": {"notes": ["In 10²¹ V/m², Vzz comes out as +17.9 (asymmetry 0.00) at Ce. That isn't given as a value, since the f shell may be partly filled, and this calculation can't be relied on for which of its orbitals are filled.", "By Löwdin's projections, As's p orbital along the axis of Vzz holds 1.36 electrons, and the two across it 1.45 each on average. These counts move charge from anions to cations, so they compare only between sites with like neighbours, and to about 0.03 electron. In our tests an imbalance of under 0.2 electron followed the gradient poorly.", "The remaining notes are on the crystal's structure and ground state.", "In r²SCAN, a gap as narrow as this crystal's is often half the real one, or less."]}, "run_times": {"this_property": ["r²SCAN single point with electric field gradients (8 atoms, 256 k-points): 13 s on 4 vCPUs (AMD EPYC).", "r²SCAN single point (8 atoms, 256 k-points): 24 s on 4 vCPUs (Intel Xeon).", "Together these used 2.5 vCPU-minutes."]}}